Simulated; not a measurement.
{"material": "amorphous W₅₀B₄₀Ir₁₀", "nominal_atomic_percent": {"B": 40.0, "Ir": 10.0, "W": 50.0}, "how_its_cells_were_made": "The learned potential PET-MAD-S 1.6 cooled 6 melts of about 100 atoms (starting temperature 4400 to 4500 K) at 120 K/ps, with its pressure corrected to DFT's, to 45% of their starting temperature, and then to 300 K in a few ps. VASP, in r²SCAN at one k-point, without spin, then relaxed each glass's atoms and volume at 0 K. So fast a quench leaves more disorder than a real glass has, and the composition may really crystallise or unmix.", "cell": "Number 1 of 5. One cell's values scatter about the glass's.", "atoms_in_the_cell": {"B": 40, "Ir": 10, "W": 50}, "structure": {"method": "A learned potential's quench, relaxed in r²SCAN by VASP.", "cubic_cell_side_angstrom": 10.636, "positions_angstrom": {"B": [[2.67, 8.44, 3.2], [7.65, 0.72, 2.94], [2.57, 7.23, 8.31], [8.87, 4.36, 0.09], [5.8, 1.34, 10.28], [9.25, 2.99, 9.75], [3.97, 10.23, 1.38], [2.64, 0.35, 5.26], [6.55, 2.84, 5.82], [8.62, 7.81, 5.03], [3.19, 3.77, 9.82], [9.14, 6.02, 2.59], [1.64, 5.08, 5.69], [6.73, 7.31, 8.05], [5.51, 6.21, 7.66], [4.2, 1.24, 4.69], [2.73, 6.35, 0.94], [9.13, 3.0, 8.03], [5.82, 1.68, 6.99], [4.98, 5.32, 4.96], [5.92, 5.92, 0.18], [5.99, 7.42, 9.76], [1.64, 2.12, 7.7], [3.63, 4.46, 5.78], [0.75, 7.78, 1.13], [9.48, 3.46, 4.68], [9.08, 1.38, 2.22], [4.46, 8.66, 5.81], [3.55, 10.35, 8.61], [3.06, 8.42, 4.92], [7.19, 0.37, 9.67], [0.97, 8.31, 8.71], [9.97, 7.41, 8.95], [5.94, 3.34, 2.07], [4.2, 2.95, 1.94], [10.2, 10.43, 2.22], [0.02, 4.67, 0.3], [2.72, 6.79, 2.67], [10.27, 8.01, 5.56], [6.19, 5.07, 3.67]], "Ir": [[4.4, 0.1, 6.55], [7.16, 10.55, 7.51], [9.11, 9.9, 5.2], [7.48, 6.74, 3.74], [6.98, 9.35, 3.39], [4.03, 8.06, 1.53], [2.97, 5.15, 3.9], [9.77, 4.95, 8.73], [0.55, 0.73, 6.45], [0.75, 5.98, 2.19]], "W": [[7.0, 2.48, 8.67], [1.08, 9.79, 4.24], [6.75, 7.8, 1.27], [4.66, 5.38, 1.92], [9.86, 5.7, 4.77], [6.67, 8.49, 6.04], [8.12, 4.35, 6.48], [9.96, 9.29, 7.6], [7.34, 5.0, 1.58], [0.18, 3.55, 6.53], [7.58, 2.84, 3.62], [4.03, 6.08, 9.74], [9.77, 3.76, 2.22], [2.67, 1.54, 3.04], [1.07, 3.06, 9.59], [10.29, 1.46, 3.99], [10.4, 9.18, 10.51], [4.94, 3.24, 4.19], [3.67, 6.57, 6.39], [2.44, 4.55, 7.84], [1.4, 7.15, 4.52], [5.0, 7.3, 3.97], [0.7, 6.62, 7.12], [9.32, 0.92, 9.02], [1.19, 6.36, 9.95], [9.74, 8.27, 2.83], [7.78, 2.34, 0.66], [7.1, 5.4, 9.03], [2.75, 2.51, 5.86], [3.81, 2.05, 8.42], [3.31, 1.43, 0.27], [4.72, 8.37, 8.12], [9.31, 6.59, 0.43], [5.57, 1.11, 1.93], [4.19, 9.92, 3.7], [2.7, 8.8, 10.05], [0.16, 1.4, 0.77], [1.38, 0.24, 9.04], [7.96, 8.63, 9.39], [5.25, 4.09, 7.19], [8.64, 6.9, 7.06], [5.26, 3.59, 10.52], [8.17, 10.22, 1.03], [1.09, 3.55, 3.87], [8.64, 1.76, 6.21], [5.42, 9.74, 10.35], [2.27, 3.92, 1.26], [6.42, 0.75, 4.91], [2.15, 9.07, 6.93], [1.76, 9.95, 1.68]]}}, "density": {"method": "The volume that VASP's r²SCAN gave after the learned potential's quench.", "known_error": "Against 31 measured amorphous metals it was 3% high on average, and its root-mean-square error in a change was 9%.", "g_per_cm3": 15.9}, "resistivity": {"method": "Calculated by the Kubo–Greenwood formula, in r²SCAN without spin, by our plane-wave PAW DFT code, at 500 eV on a shifted 3×3×3 mesh. The formula's delta function is broadened to a half-width of 0.1 eV at 1/e of its height. The conductivity is averaged over the axes. The structure is VASP's relaxed one, with no thermal motion, so the temperature enters only by the Fermi function. Spin–orbit coupling, localisation beyond the cell, and a real sample's impurities, voids and surfaces are left out.", "known_error": "It narrowly missed our bar on 93 measured amorphous metals with under 40% of Mn, Fe and Co. It was about 10% low on average, and the root-mean-square error of the logarithm was 26% (32% among films), against 53% for one constant. By a split made afterwards, the 71 that are based on transition metals give 21% against 28%, with 83% of clearly different pairs in the right order, where our bar is 85%. All ten that measure over 300 µΩ cm came out at 0.4 to 0.7 of that. Only one of the 93 held nitrogen, and none was a boride or phosphide of an early transition metal.", "cautions": ["Some of these results are doubtful; see the notes after them."], "at_300_k_microohm_cm": 189.0, "at_other_broadenings_microohm_cm": {"0.05 eV": 191.0, "0.2 eV": 179.0, "0.4 eV": 172.0}, "notes_on_the_results": {"cautions": ["In this cell, the program found no broadening at which the conductivity is level at 300 K.", "Among the checked alloys that were calculated at 100 to 200 µΩ cm, one constant did as well as this method (22%), so a small difference from another such alloy may not be real."]}}, "density_of_states": {"method": "Our sums over the same levels, in r²SCAN without spin, by our plane-wave PAW DFT code, each broadened by exp(−x²/s²) with s = 0.15 eV, and counting both spins.", "known_error": "It wasn't checked against measurements. A measured Sommerfeld coefficient is larger than the bare one, by the electrons' coupling to vibrations and spins.", "at_the_fermi_level_per_ev_and_atom": 0.41}, "run_times": ["r²SCAN ground state and Kubo–Greenwood sums in our DFT code (100 atoms): 155 s on 16 vCPUs (AMD EPYC)."]}